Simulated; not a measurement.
{"material": "Sn(100) on LaB₆(111) (calcium hexaboride structure)", "family": "metal films on borides", "design": {"metal": "Sn(100)", "substrate": "LaB6(111)"}, "interface": "Sn(100) on LaB₆(111) (calcium hexaboride structure)", "metal_structure": "β-tin", "model": "A clean film on a clean face, at 0 K. It is strained to a common cell with at least six of its atoms to a layer, and never to a smaller one or a multiple of that, even where the two lattices match, so it usually meets the face at many different sites. The work of adhesion is the work to part them, or twice the metal's surface energy if that is less. The contact angle follows from it by the Young–Dupré equation.", "method": "r²SCAN+rVV10 with PAW at 450 eV, in the DFT code. The learned potential PET-MAD searched for the face's reconstruction and the film's placing, and DFT relaxed the lowest that it found, with the ceramic's lower half held and the film's outer layers rigid. There is no dipole correction. Each material's crystal and surface energy, and an insulator's band edges, were calculated once beforehand, and aren't among this design's timed runs.", "check_against_measurements": {"summary": "The work of adhesion was compared with published wetting, mostly read at second hand (Samsonov 1973, Passerone 2006 and 2007, and others). Nearly all is of liquid drops, whose works were divided by 0.78, the median ratio of the liquids' measured tensions to the calculated surface energies. On 18 pairs, changes were 1.21 J/m² off, against 1.36 for predicting none. All 18 were calculated to wet fully, though 13 were measured at over 90°, perhaps on oxidised faces. Each value is then twice the metal's surface energy, whatever the substrate. With one disputed pair, Cu on TiB₂, the method is no better than predicting no change. The height is unchecked. Those pairs are all on TiB₂, ZrB₂ and HfB₂, so the other borides are unchecked, as are films of Sb, Bi and compounds.", "properties": {"work of adhesion": {"bar": "missed, with an error in a change of 1.21 J/m² where at most 0.45 was allowed, and 55% of signs right where 80% were needed", "least_change_taken_as_resolved": "1.3 J/m²"}}}, "work_of_adhesion_J_per_m2": 0.97, "work_to_part_J_per_m2": 0.97, "work_to_part_before_sides_relax_J_per_m2": 1.12, "work_to_part_by_PET_MAD_J_per_m2": 0.62, "given_back_as_sides_relax_J_per_m2": {"film": 0.05, "ceramic": 0.09}, "contact_angle_degrees": 50, "metal_surface_energy_J_per_m2": 0.59, "ceramic_surface_energy_mean_of_both_faces_J_per_m2": 1.83, "first_layer_above_highest_ceramic_atom_angstrom": 2.39, "first_layer_to_nearest_ceramic_atom": {"Sn–B": {"least_angstrom": 2.44, "mean_angstrom": 2.77, "film_atoms": 16, "film_atoms_near_the_least": 9, "near_means_within_angstrom": 0.35}, "Sn–La": {"least_angstrom": 3.35, "mean_angstrom": 3.57, "film_atoms": 16, "film_atoms_near_the_least": 13, "near_means_within_angstrom": 0.35}}, "in_the_top_angstrom_of_a_cell_of_the_bare_face": "6 B and 1 La", "area_angstrom2": 148.9, "film_principal_strains": [0.0627, -0.0537], "angle_as_laid_between_film_shortest_in_plane_bond_and_face_shortest_repeat_degrees": 14.7, "k_mesh": [4, 1, 1], "crystals": ["LaB₆ is indexed in Pm-3m, with a = 4.147 Å, as DFT relaxed it. It started from the Crystallography Open Database's entry 2104747, which PET-MAD relaxed first."], "structure_relaxed_by_PET_MAD": {"cell_angstrom": [[5.864, 0.0, 0.0], [2.932, 25.394, 0.0], [0.0, 0.0, 30.355]], "elements": ["B", "B", "B", "B", "B", "B", "B", "B", "B", "B", "B", "B", "B", "B", "B", "La", "La", "La", "La", "La", "B", "B", "B", "B", "B", "B", "B", "B", "B", "B", "B", "B", "B", "B", "B", "B", "B", "B", "B", "B", "B", "B", "B", "B", "B", "B", "B", "B", "B", "B", "La", "La", "La", "La", "La", "B", "B", "B", "B", "B", "B", "B", "B", "B", "B", "B", "B", "B", "B", "B", "B", "B", "B", "B", "B", "B", "B", "B", "B", "B", "B", "B", "B", "B", "B", "La", "La", "La", "La", "La", "B", "B", "B", "B", "B", "B", "B", "B", "B", "B", "B", "B", "B", "B", "B", "B", "B", "B", "B", "B", "B", "B", "B", "B", "B", "B", "B", "B", "B", "B", "La", "La", "La", "La", "La", "B", "B", "B", "B", "B", "B", "B", "B", "B", "B", "B", "B", "B", "B", "B", "Sn", "Sn", "Sn", "Sn", "Sn", "Sn", "Sn", "Sn", "Sn", "Sn", "Sn", "Sn", "Sn", "Sn", "Sn", "Sn", "Sn", "Sn", "Sn", "Sn", "Sn", "Sn", "Sn", "Sn", "Sn", "Sn", "Sn", "Sn", "Sn", "Sn", "Sn", "Sn", "Sn", "Sn", "Sn", "Sn", "Sn", "Sn", "Sn", "Sn", "Sn", "Sn", "Sn", "Sn", "Sn", "Sn", "Sn", "Sn", "Sn", "Sn", "Sn", "Sn", "Sn", "Sn", "Sn", "Sn", "Sn", "Sn", "Sn", "Sn", "Sn", "Sn", "Sn", "Sn"], "positions_angstrom": [[6.673, 19.849, 5.5], [3.741, 24.928, 5.5], [3.741, 4.613, 5.5], [6.673, 9.692, 5.5], [3.741, 14.77, 5.5], [2.933, 16.17, 5.501], [5.865, 21.248, 5.501], [5.865, 0.933, 5.501], [2.933, 6.012, 5.501], [5.865, 11.091, 5.501], [5.057, 19.848, 5.502], [7.989, 24.927, 5.502], [2.125, 4.612, 5.502], [5.057, 9.691, 5.502], [2.125, 14.77, 5.502], [5.864, 16.929, 5.956], [2.932, 22.008, 5.956], [2.932, 1.693, 5.956], [5.864, 6.772, 5.956], [2.932, 11.85, 5.956], [7.925, 19.126, 6.272], [4.993, 24.204, 6.272], [4.993, 3.889, 6.272], [2.061, 8.968, 6.272], [4.993, 14.047, 6.272], [2.932, 17.616, 6.272], [5.864, 22.694, 6.272], [5.864, 2.379, 6.272], [2.932, 7.458, 6.272], [5.864, 12.537, 6.272], [3.804, 19.126, 6.273], [6.736, 24.204, 6.273], [0.872, 3.889, 6.273], [3.804, 8.968, 6.273], [6.736, 14.047, 6.273], [3.814, 18.113, 7.732], [6.746, 23.192, 7.732], [0.881, 2.876, 7.732], [3.814, 7.955, 7.732], [6.746, 13.034, 7.732], [2.932, 19.64, 7.731], [5.864, 24.719, 7.731], [5.864, 4.404, 7.731], [2.932, 9.483, 7.731], [5.864, 14.561, 7.731], [7.914, 18.113, 7.731], [4.982, 23.192, 7.731], [4.982, 2.877, 7.731], [2.05, 7.955, 7.731], [4.982, 13.034, 7.731], [2.934, 15.234, 8.316], [5.866, 20.313, 8.316], [2.934, 25.392, 8.316], [2.934, 5.076, 8.316], [5.866, 10.155, 8.316], [4.984, 17.437, 8.723], [7.917, 22.516, 8.723], [2.052, 2.201, 8.723], [4.984, 7.28, 8.723], [2.052, 12.358, 8.723], [5.864, 15.913, 8.723], [2.932, 20.992, 8.723], [2.932, 0.677, 8.723], [5.864, 5.756, 8.723], [2.932, 10.834, 8.723], [6.744, 17.437, 8.723], [3.812, 22.516, 8.723], [3.812, 2.201, 8.723], [0.88, 7.28, 8.723], [3.812, 12.358, 8.723], [6.738, 16.422, 10.17], [3.817, 21.496, 10.168], [3.815, 1.183, 10.176], [0.875, 6.268, 10.174], [3.802, 11.345, 10.173], [5.864, 17.94, 10.172], [2.941, 23.019, 10.171], [2.935, 2.707, 10.174], [5.856, 7.785, 10.173], [2.92, 12.86, 10.176], [4.985, 16.416, 10.174], [7.927, 21.498, 10.173], [2.062, 1.186, 10.175], [4.987, 6.263, 10.167], [2.05, 11.336, 10.167], [2.94, 18.606, 10.7], [5.868, 23.694, 10.703], [5.878, 3.379, 10.688], [2.934, 8.459, 10.705], [5.862, 13.534, 10.698], [2.046, 15.743, 11.158], [5.003, 20.819, 11.155], [5.006, 0.497, 11.168], [2.059, 5.59, 11.167], [4.979, 10.665, 11.164], [5.877, 19.299, 11.163], [2.961, 24.377, 11.163], [2.935, 4.072, 11.158], [5.847, 9.144, 11.162], [2.907, 14.219, 11.17], [3.796, 15.732, 11.164], [6.75, 20.816, 11.161], [0.891, 0.501, 11.164], [3.811, 5.587, 11.153], [6.733, 10.656, 11.156], [6.743, 19.81, 12.63], [3.84, 24.885, 12.624], [3.824, 4.577, 12.602], [6.728, 9.646, 12.616], [3.771, 14.726, 12.633], [2.917, 16.248, 12.615], [5.872, 21.32, 12.622], [5.885, 0.988, 12.637], [2.954, 6.092, 12.623], [5.867, 11.172, 12.612], [5.002, 19.809, 12.621], [7.956, 24.861, 12.632], [2.078, 4.582, 12.631], [4.983, 9.669, 12.634], [2.027, 14.75, 12.629], [5.828, 16.968, 13.106], [2.947, 21.986, 13.059], [3.009, 1.686, 13.122], [5.902, 6.774, 13.103], [2.915, 11.841, 13.118], [7.979, 19.102, 13.481], [5.073, 24.226, 13.535], [5.024, 3.872, 13.511], [2.05, 8.916, 13.531], [4.967, 13.979, 13.498], [2.94, 17.629, 13.548], [5.85, 22.712, 13.527], [5.878, 2.43, 13.439], [2.969, 7.514, 13.475], [5.884, 12.579, 13.486], [3.764, 19.089, 13.428], [6.729, 24.119, 13.43], [0.843, 3.855, 13.46], [3.736, 8.992, 13.496], [6.638, 14.075, 13.478], [6.965, 9.087, 15.834], [6.59, 12.276, 15.85], [6.301, 15.311, 15.935], [5.656, 18.787, 16.048], [11.187, 21.887, 15.856], [10.734, 25.069, 15.85], [10.231, 28.238, 15.875], [10.044, 31.326, 16.124], [9.878, 10.29, 15.983], [9.517, 13.623, 15.936], [9.116, 16.746, 15.807], [8.572, 19.921, 15.843], [8.131, 23.15, 16.072], [7.793, 26.264, 16.064], [7.29, 29.395, 15.832], [6.948, 32.624, 15.885], [4.079, 7.607, 18.975], [9.642, 10.781, 18.95], [9.249, 13.945, 18.929], [8.863, 17.114, 18.902], [8.426, 20.296, 18.979], [8.054, 23.499, 18.985], [7.657, 26.687, 18.97], [7.3, 29.836, 18.955], [6.982, 8.712, 18.908], [6.679, 11.882, 18.964], [6.275, 15.074, 18.968], [5.891, 18.23, 18.941], [11.316, 21.438, 18.933], [10.955, 24.608, 18.932], [10.555, 27.762, 18.97], [10.202, 30.906, 18.991], [6.844, 9.344, 21.921], [6.477, 12.518, 21.921], [6.111, 15.692, 21.921], [5.744, 18.867, 21.921], [11.242, 22.041, 21.921], [10.876, 25.215, 21.921], [10.509, 28.389, 21.921], [10.143, 31.564, 21.921], [9.684, 10.138, 21.921], [9.318, 13.312, 21.921], [8.952, 16.486, 21.921], [8.585, 19.66, 21.921], [8.218, 22.835, 21.921], [7.852, 26.009, 21.921], [7.485, 29.183, 21.921], [7.119, 32.357, 21.921], [4.095, 7.757, 24.855], [9.593, 10.931, 24.855], [9.226, 14.105, 24.855], [8.86, 17.28, 24.855], [8.493, 20.454, 24.855], [8.127, 23.628, 24.855], [7.76, 26.802, 24.855], [7.394, 29.976, 24.855], [6.936, 8.551, 24.855], [6.569, 11.725, 24.855], [6.203, 14.899, 24.855], [5.836, 18.073, 24.855], [11.334, 21.248, 24.855], [10.967, 24.422, 24.855], [10.601, 27.596, 24.855], [10.234, 30.77, 24.855]]}, "structure_relaxed_by_DFT": {"cell_angstrom": [[5.864, 0.0, 0.0], [2.932, 25.394, 0.0], [0.0, 0.0, 30.355]], "elements": ["B", "B", "B", "B", "B", "B", "B", "B", "B", "B", "B", "B", "B", "B", "B", "La", "La", "La", "La", "La", "B", "B", "B", "B", "B", "B", "B", "B", "B", "B", "B", "B", "B", "B", "B", "B", "B", "B", "B", "B", "B", "B", "B", "B", "B", "B", "B", "B", "B", "B", "La", "La", "La", "La", "La", "B", "B", "B", "B", "B", "B", "B", "B", "B", "B", "B", "B", "B", "B", "B", "B", "B", "B", "B", "B", "B", "B", "B", "B", "B", "B", "B", "B", "B", "B", "La", "La", "La", "La", "La", "B", "B", "B", "B", "B", "B", "B", "B", "B", "B", "B", "B", "B", "B", "B", "B", "B", "B", "B", "B", "B", "B", "B", "B", "B", "B", "B", "B", "B", "B", "La", "La", "La", "La", "La", "B", "B", "B", "B", "B", "B", "B", "B", "B", "B", "B", "B", "B", "B", "B", "Sn", "Sn", "Sn", "Sn", "Sn", "Sn", "Sn", "Sn", "Sn", "Sn", "Sn", "Sn", "Sn", "Sn", "Sn", "Sn", "Sn", "Sn", "Sn", "Sn", "Sn", "Sn", "Sn", "Sn", "Sn", "Sn", "Sn", "Sn", "Sn", "Sn", "Sn", "Sn", "Sn", "Sn", "Sn", "Sn", "Sn", "Sn", "Sn", "Sn", "Sn", "Sn", "Sn", "Sn", "Sn", "Sn", "Sn", "Sn", "Sn", "Sn", "Sn", "Sn", "Sn", "Sn", "Sn", "Sn", "Sn", "Sn", "Sn", "Sn", "Sn", "Sn", "Sn", "Sn"], "positions_angstrom": [[6.673, 19.849, 5.5], [3.741, 24.928, 5.5], [3.741, 4.613, 5.5], [6.673, 9.692, 5.5], [3.741, 14.77, 5.5], [2.933, 16.17, 5.501], [5.865, 21.248, 5.501], [5.865, 0.933, 5.501], [2.933, 6.012, 5.501], [5.865, 11.091, 5.501], [5.057, 19.848, 5.502], [7.989, 24.927, 5.502], [2.125, 4.612, 5.502], [5.057, 9.691, 5.502], [2.125, 14.77, 5.502], [5.864, 16.929, 5.956], [2.932, 22.008, 5.956], [2.932, 1.693, 5.956], [5.864, 6.772, 5.956], [2.932, 11.85, 5.956], [7.925, 19.126, 6.272], [4.993, 24.204, 6.272], [4.993, 3.889, 6.272], [2.061, 8.968, 6.272], [4.993, 14.047, 6.272], [2.932, 17.616, 6.272], [5.864, 22.694, 6.272], [5.864, 2.379, 6.272], [2.932, 7.458, 6.272], [5.864, 12.537, 6.272], [3.804, 19.126, 6.273], [6.736, 24.204, 6.273], [0.872, 3.889, 6.273], [3.804, 8.968, 6.273], [6.736, 14.047, 6.273], [3.814, 18.113, 7.732], [6.746, 23.192, 7.732], [0.881, 2.876, 7.732], [3.814, 7.955, 7.732], [6.746, 13.034, 7.732], [2.932, 19.64, 7.731], [5.864, 24.719, 7.731], [5.864, 4.404, 7.731], [2.932, 9.483, 7.731], [5.864, 14.561, 7.731], [7.914, 18.113, 7.731], [4.982, 23.192, 7.731], [4.982, 2.877, 7.731], [2.05, 7.955, 7.731], [4.982, 13.034, 7.731], [2.934, 15.234, 8.316], [5.866, 20.313, 8.316], [2.934, 25.392, 8.316], [2.934, 5.076, 8.316], [5.866, 10.155, 8.316], [4.984, 17.437, 8.723], [7.917, 22.516, 8.723], [2.052, 2.201, 8.723], [4.984, 7.28, 8.723], [2.052, 12.358, 8.723], [5.864, 15.913, 8.723], [2.932, 20.992, 8.723], [2.932, 0.677, 8.723], [5.864, 5.756, 8.723], [2.932, 10.834, 8.723], [6.744, 17.437, 8.723], [3.812, 22.516, 8.723], [3.812, 2.201, 8.723], [0.88, 7.28, 8.723], [3.812, 12.358, 8.723], [6.742, 16.42, 10.159], [3.822, 21.492, 10.16], [3.816, 1.18, 10.172], [0.876, 6.266, 10.173], [3.807, 11.347, 10.168], [5.866, 17.943, 10.166], [2.94, 23.022, 10.163], [2.934, 2.711, 10.166], [5.855, 7.791, 10.165], [2.921, 12.865, 10.167], [4.981, 16.415, 10.165], [7.922, 21.497, 10.167], [2.053, 1.185, 10.168], [4.98, 6.263, 10.164], [2.047, 11.336, 10.163], [2.933, 18.614, 10.61], [5.868, 23.691, 10.631], [5.865, 3.39, 10.616], [2.923, 8.466, 10.621], [5.856, 13.537, 10.61], [2.047, 15.751, 11.129], [5.002, 20.819, 11.138], [4.994, 0.499, 11.16], [2.049, 5.59, 11.161], [4.977, 10.675, 11.148], [5.885, 19.291, 11.151], [2.957, 24.368, 11.148], [2.932, 4.067, 11.143], [5.844, 9.146, 11.142], [2.91, 14.217, 11.144], [3.803, 15.738, 11.137], [6.755, 20.822, 11.145], [0.887, 0.503, 11.146], [3.81, 5.587, 11.14], [6.738, 10.659, 11.14], [6.756, 19.809, 12.602], [3.844, 24.88, 12.595], [3.824, 4.57, 12.581], [6.725, 9.642, 12.588], [3.773, 14.724, 12.594], [2.917, 16.256, 12.573], [5.87, 21.32, 12.597], [5.881, 0.986, 12.613], [2.951, 6.089, 12.604], [5.869, 11.178, 12.589], [5.004, 19.8, 12.586], [7.95, 24.85, 12.601], [2.072, 4.567, 12.608], [4.972, 9.67, 12.601], [2.022, 14.752, 12.583], [5.847, 16.928, 13.028], [2.975, 21.982, 12.979], [2.969, 1.671, 13.019], [5.87, 6.776, 13.021], [2.912, 11.855, 13.043], [7.99, 19.108, 13.46], [5.077, 24.212, 13.493], [5.028, 3.865, 13.477], [2.044, 8.909, 13.494], [4.975, 13.987, 13.45], [2.944, 17.628, 13.502], [5.835, 22.699, 13.517], [5.86, 2.421, 13.422], [2.964, 7.513, 13.45], [5.891, 12.583, 13.468], [3.774, 19.07, 13.386], [6.738, 24.104, 13.43], [0.842, 3.845, 13.443], [3.723, 8.994, 13.449], [6.63, 14.082, 13.414], [6.958, 9.06, 15.825], [6.554, 12.213, 15.849], [6.283, 15.292, 15.945], [5.641, 18.761, 16.018], [11.128, 21.871, 15.865], [10.728, 25.052, 15.83], [10.283, 28.2, 15.885], [10.098, 31.275, 16.072], [9.86, 10.348, 15.976], [9.479, 13.665, 15.924], [9.073, 16.792, 15.797], [8.533, 19.974, 15.853], [8.044, 23.238, 15.986], [7.78, 26.334, 16.013], [7.311, 29.484, 15.82], [6.981, 32.658, 15.884], [4.092, 7.586, 18.919], [9.627, 10.756, 18.888], [9.237, 13.927, 18.879], [8.864, 17.087, 18.852], [8.421, 20.297, 18.913], [8.053, 23.464, 18.924], [7.689, 26.655, 18.92], [7.302, 29.823, 18.887], [6.976, 8.754, 18.866], [6.673, 11.917, 18.9], [6.273, 15.122, 18.918], [5.903, 18.278, 18.898], [11.302, 21.478, 18.862], [10.947, 24.654, 18.878], [10.593, 27.785, 18.901], [10.202, 30.953, 18.94], [6.845, 9.351, 21.862], [6.478, 12.525, 21.862], [6.112, 15.699, 21.862], [5.745, 18.873, 21.862], [11.243, 22.048, 21.862], [10.877, 25.222, 21.862], [10.51, 28.396, 21.862], [10.144, 31.57, 21.862], [9.686, 10.144, 21.862], [9.319, 13.318, 21.862], [8.952, 16.493, 21.862], [8.586, 19.667, 21.862], [8.219, 22.841, 21.862], [7.853, 26.015, 21.862], [7.486, 29.19, 21.862], [7.12, 32.364, 21.862], [4.096, 7.764, 24.796], [9.594, 10.938, 24.796], [9.227, 14.112, 24.796], [8.861, 17.286, 24.796], [8.494, 20.46, 24.796], [8.128, 23.635, 24.796], [7.761, 26.809, 24.796], [7.395, 29.983, 24.796], [6.937, 8.557, 24.796], [6.57, 11.731, 24.796], [6.204, 14.906, 24.796], [5.837, 18.08, 24.796], [11.335, 21.254, 24.796], [10.968, 24.428, 24.796], [10.602, 27.602, 24.796], [10.235, 30.777, 24.796]]}, "run_times": ["search of a film's placings with PET-MAD (204 atoms): 166 s on 16 vCPUs (AMD EPYC).", "r²SCAN+rVV10 relaxation of a slab, 5 runs (64 to 204 atoms): 91 to 239 s each on 16 vCPUs (AMD EPYC)."]}